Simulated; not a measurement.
{"formula": "Ca2Mg3Ni2", "space_group": "C2/m", "property": "Bader charges", "method": {"name": "r²SCAN, with Bader's analysis of the density", "program": "our DFT code", "known_error": "In our tests on over 100 crystals, our DFT code's and VASP's mean charges of an element differed by 0.01 e in the median, and by about 0.3 e at most, in perchlorates, where our DFT code's match a calculation with all the electrons."}, "notes": ["Sites are numbered by element in the order of the structure's list, and are given only where an element's atoms differ by 0.05 e or more.", "A Bader charge is not an oxidation state: in a salt it's usually smaller, and in an alloy it also counts how the atoms share the space.", "Our own script averages the atoms' charges, and gives any maximum of the density on a bond between two like atoms of a non-metal or metalloid to those atoms.", "Electrons between the atoms, as in an electride, count as an atom's unless the density has a maximum there."], "values": {"mean_charges_e": {"Ca": 1.26, "Mg": 1.02, "Ni": -2.8}, "charges_of_unlike_sites_e": {"Mg1": 1.21, "Mg2": 0.93}, "mean_basin_volumes_Å3": {"Ca": 15.8, "Mg": 12.8, "Ni": 40.0}}, "structure": {"cell": {"a": 10.425, "b": 4.165, "c": 7.586, "beta": 114.38}, "sites": [["Ca", "4i", 0.355, 0, 0.2105], ["Mg", "2a", 0, 0, 0], ["Mg", "4i", 0.1411, 0, 0.4366], ["Ni", "4i", 0.3647, 0, 0.7984]], "relaxed_in": "r²SCAN", "starting_structure": "a calculated one from the Alexandria database"}, "ground_state": {"method": "r²SCAN", "program": "our DFT code", "energy_above_hull_meV_per_atom": 55, "magnetic_order": "none"}, "run_times": {"this_property": ["Our DFT code, r²SCAN single point with Bader charges (7 atoms, 576 k-points): 31 s on 4 vCPUs (AMD EPYC)."]}}